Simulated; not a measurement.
{"material": "amorphous Ga₀.₅Zr₀.₅O₁.₅N₀.₁₇ on GaN", "family": "amorphous insulators on GaN and silicon carbide", "design": {"channel": "GaN", "host": "Zr", "guest": "Ga", "share": 0.5, "nitrogen": 0.1}, "what": "one periodic stack of amorphous Ga₀.₅Zr₀.₅O₁.₅N₀.₁₇ and GaN(0001), with two interfaces", "formula": "Ga142Zr22H18N128O74", "method": "Quenched from the melt with the learned potential PET-MAD, and partly relaxed in r²SCAN with the channel's inner planes held. The barriers use this stack's line-up, HSE06 edges for the channel, and dielectric-dependent PBE0 edges for the vibrating glass. The channel is two mirrored halves, whose backs are capped with hydrogen and face each other across a gap.", "check_against_measurements": {"summary": "Barriers for holes were compared with 18 photoemission values from three groups, mostly of simple oxides on GaN. A change of insulator within one group's values was 0.63 eV off, against 1.03 eV for predicting no change, but among the metal oxides alone it was hardly better than predicting no change. Barriers for electrons failed the same check (1.6 eV off, no better than no change), and oxynitrides, the interface's own dipole and the other properties are unchecked.", "properties": {"barrier for holes": {"bar": "missed, with an error in a change of 0.63 eV, where 0.5 was allowed and predicting no change gives 1.03", "least_change_taken_as_resolved": "0.65 eV"}}, "failed": {"barrier for electrons": "an error in a change of 1.63 eV, against a bar of 0.50 and 1.60 for predicting no change"}}, "known_limit": "Against 12 measured cases on GaN and SiC, ten of this method's conduction edges were within about 0.8 eV, as often high as low. MgO's was about 3 eV too low, and that of an oxide of Al and Ti 1.5 eV too high. So a change in the barrier for electrons between insulators was no better than predicting none.", "caveats": ["By our own rule, a cell is partly crystallised if its cations' strongest Bragg peak is over half a perfect crystal's. Glassy ones have 0.15 to 0.4 of it, and some lie between.", "The hybrid's gaps of these glasses can miss those of real films by about 2 eV either way. Silica's is 9.9 eV against a measured 8.9 (Afanas'ev and Stesmans, 2000), and MgO's barriers on GaN are 2.3 eV for holes and 0.1 for electrons, against a measured 1.2 and 2.8 (Supardan and colleagues, 2019)."], "against_photoemission": "This very pair wasn't compared. In the check's Ga₂O₃ on GaN, the insulator's conduction edge over the channel's valence edge is 0.38 eV below one group's measured value, and the barrier for holes is within 0.1 eV of one group's measured value. In the check's ZrO₂ on GaN, the insulator's conduction edge over the channel's valence edge is 0.32 eV below one group's measured value, and the barrier for holes is 0.75 eV above one group's measured value. Nitrogen moves the valence edge, and this design may miss by another amount.", "quench_ps": 13.8, "partly_crystallised": false, "strongest_bragg_peak_of_the_cations": 0.224, "barriers_ev": {"electrons": 1.415, "holes": 0.562}, "r2scan_gap_at_one_k_point_ev": 1.705, "largest_force_left_ev_angstrom": 0.148, "structure_from_learned_potential": {"lattice_angstrom": [[9.567, 5.524, 0.0], [-9.567, 5.524, 0.0], [0.0, 0.0, 46.54]], "sites_fractional": [["Ga", 0.9994, 0.5017, 0.6035], ["Ga", 0.1683, 0.8289, 0.6033], ["Ga", 0.9988, 0.9974, 0.6005], ["Ga", 0.1659, 0.3294, 0.6025], ["Ga", 0.3322, 0.6637, 0.6021], ["Ga", 0.3354, 0.1637, 0.6021], ["Ga", 0.499, 0.4995, 0.6046], ["Ga", 0.6649, 0.8271, 0.6016], ["Ga", 0.4975, 0.9925, 0.6003], ["Ga", 0.6678, 0.3329, 0.6027], ["Ga", 0.8297, 0.6606, 0.6037], ["Ga", 0.8285, 0.1574, 0.6025], ["N", 0.1658, 0.6647, 0.5883], ["N", 0.3315, 0.9964, 0.5889], ["N", 0.168, 0.1632, 0.5886], ["N", 0.3321, 0.4958, 0.5894], ["N", 0.4994, 0.8275, 0.5878], ["N", 0.5011, 0.3334, 0.5899], ["N", 0.6652, 0.661, 0.5893], ["N", 0.831, 0.9943, 0.5879], ["N", 0.6647, 0.1641, 0.5892], ["N", 0.8325, 0.4982, 0.5889], ["N", 0.9991, 0.828, 0.5903], ["N", 0.9972, 0.3303, 0.5907], ["Ga", 0.1665, 0.6665, 0.5469], ["Ga", 0.3325, 0.9994, 0.5468], ["Ga", 0.1672, 0.1666, 0.5467], ["Ga", 0.3336, 0.4995, 0.5473], ["Ga", 0.4998, 0.832, 0.5464], ["Ga", 0.5005, 0.3341, 0.5475], ["Ga", 0.6664, 0.6654, 0.5472], ["Ga", 0.8326, 0.9993, 0.5464], ["Ga", 0.6667, 0.1669, 0.547], ["Ga", 0.8335, 0.5, 0.5471], ["Ga", 0.9999, 0.8319, 0.5474], ["Ga", 0.9997, 0.3334, 0.5477], ["N", 0.0, 0.5, 0.5333], ["N", 0.1667, 0.8333, 0.5333], ["N", 0.0, 0.0, 0.5333], ["N", 0.1667, 0.3333, 0.5333], ["N", 0.3333, 0.6667, 0.5333], ["N", 0.3333, 0.1667, 0.5333], ["N", 0.5, 0.5, 0.5333], ["N", 0.6667, 0.8333, 0.5333], ["N", 0.5, 0.0, 0.5333], ["N", 0.6667, 0.3333, 0.5333], ["N", 0.8333, 0.6667, 0.5333], ["N", 0.8333, 0.1667, 0.5333], ["Ga", 0.0, 0.5, 0.4913], ["Ga", 0.1667, 0.8333, 0.4913], ["Ga", 0.0, 0.0, 0.4913], ["Ga", 0.1667, 0.3333, 0.4913], ["Ga", 0.3333, 0.6667, 0.4913], ["Ga", 0.3333, 0.1667, 0.4913], ["Ga", 0.5, 0.5, 0.4913], ["Ga", 0.6667, 0.8333, 0.4913], ["Ga", 0.5, 0.0, 0.4913], ["Ga", 0.6667, 0.3333, 0.4913], ["Ga", 0.8333, 0.6667, 0.4913], ["Ga", 0.8333, 0.1667, 0.4913], ["N", 0.1667, 0.6667, 0.4775], ["N", 0.3333, 1.0, 0.4775], ["N", 0.1667, 0.1667, 0.4775], ["N", 0.3333, 0.5, 0.4775], ["N", 0.5, 0.8333, 0.4775], ["N", 0.5, 0.3333, 0.4775], ["N", 0.6667, 0.6667, 0.4775], ["N", 0.8333, 1.0, 0.4775], ["N", 0.6667, 0.1667, 0.4775], ["N", 0.8333, 0.5, 0.4775], ["N", 0.0, 0.8333, 0.4775], ["N", 1.0, 0.3333, 0.4775], ["Ga", 0.1667, 0.6667, 0.4355], ["Ga", 0.3333, 1.0, 0.4355], ["Ga", 0.1667, 0.1667, 0.4355], ["Ga", 0.3333, 0.5, 0.4355], ["Ga", 0.5, 0.8333, 0.4355], ["Ga", 0.5, 0.3333, 0.4355], ["Ga", 0.6667, 0.6667, 0.4355], ["Ga", 0.8333, 1.0, 0.4355], ["Ga", 0.6667, 0.1667, 0.4355], ["Ga", 0.8333, 0.5, 0.4355], ["Ga", 0.0, 0.8333, 0.4355], ["Ga", 1.0, 0.3333, 0.4355], ["N", 0.0, 0.5, 0.4217], ["N", 0.1667, 0.8333, 0.4217], ["N", 0.0, 0.0, 0.4217], ["N", 0.1667, 0.3333, 0.4217], ["N", 0.3333, 0.6667, 0.4217], ["N", 0.3333, 0.1667, 0.4217], ["N", 0.5, 0.5, 0.4217], ["N", 0.6667, 0.8333, 0.4217], ["N", 0.5, 0.0, 0.4217], ["N", 0.6667, 0.3333, 0.4217], ["N", 0.8333, 0.6667, 0.4217], ["N", 0.8333, 0.1667, 0.4217], ["Ga", 0.0, 0.5, 0.3797], ["Ga", 0.1667, 0.8333, 0.3797], ["Ga", 0.0, 0.0, 0.3797], ["Ga", 0.1667, 0.3333, 0.3797], ["Ga", 0.3333, 0.6667, 0.3797], ["Ga", 0.3333, 0.1667, 0.3797], ["Ga", 0.5, 0.5, 0.3797], ["Ga", 0.6667, 0.8333, 0.3797], ["Ga", 0.5, 0.0, 0.3797], ["Ga", 0.6667, 0.3333, 0.3797], ["Ga", 0.8333, 0.6667, 0.3797], ["Ga", 0.8333, 0.1667, 0.3797], ["N", 0.1667, 0.6667, 0.3659], ["N", 0.3333, 1.0, 0.3659], ["N", 0.1667, 0.1667, 0.3659], ["N", 0.3333, 0.5, 0.3659], ["N", 0.5, 0.8333, 0.3659], ["N", 0.5, 0.3333, 0.3659], ["N", 0.6667, 0.6667, 0.3659], ["N", 0.8333, 1.0, 0.3659], ["N", 0.6667, 0.1667, 0.3659], ["N", 0.8333, 0.5, 0.3659], ["N", 0.0, 0.8333, 0.3659], ["N", 1.0, 0.3333, 0.3659], ["H", 0.3333, 1.0, 0.344], ["H", 0.1667, 0.1667, 0.344], ["H", 0.3333, 0.5, 0.344], ["H", 0.5, 0.8333, 0.344], ["H", 0.6667, 0.6667, 0.344], ["H", 0.6667, 0.1667, 0.344], ["H", 0.8333, 0.5, 0.344], ["H", 0.0, 0.8333, 0.344], ["H", 1.0, 0.3333, 0.344], ["Ga", 0.0009, 0.5096, 0.9994], ["Ga", 0.1743, 0.842, 0.9991], ["Ga", 0.9961, 0.0012, 0.9973], ["Ga", 0.1654, 0.3389, 0.0003], ["Ga", 0.3316, 0.669, 0.0], ["Ga", 0.3352, 0.1727, 0.0075], ["Ga", 0.4984, 0.5048, 0.9977], ["Ga", 0.6637, 0.8369, 0.9987], ["Ga", 0.5069, 0.0118, 0.9984], ["Ga", 0.6748, 0.342, 0.0003], ["Ga", 0.8323, 0.6689, 0.0015], ["Ga", 0.8387, 0.1728, 0.0012], ["N", 0.1683, 0.6741, 0.014], ["N", 0.3393, 0.0077, 0.0144], ["N", 0.1639, 0.1677, 0.0129], ["N", 0.3332, 0.5028, 0.0142], ["N", 0.4981, 0.84, 0.0123], ["N", 0.5041, 0.3398, 0.013], ["N", 0.6635, 0.6686, 0.0136], ["N", 0.8339, 0.0025, 0.0137], ["N", 0.6713, 0.1733, 0.0142], ["N", 0.8362, 0.5069, 0.0153], ["N", 0.0042, 0.8396, 0.0123], ["N", 0.0023, 0.3431, 0.0141], ["Ga", 0.1667, 0.6671, 0.0556], ["Ga", 0.3343, 0.9989, 0.0565], ["Ga", 0.1638, 0.1663, 0.0562], ["Ga", 0.3338, 0.5007, 0.0556], ["Ga", 0.5, 0.8342, 0.0549], ["Ga", 0.503, 0.3367, 0.0561], ["Ga", 0.6658, 0.6669, 0.0554], ["Ga", 0.8332, 0.9998, 0.0554], ["Ga", 0.6671, 0.1671, 0.0557], ["Ga", 0.8344, 0.5011, 0.0563], ["Ga", 0.0011, 0.8345, 0.055], ["Ga", 0.0001, 0.3352, 0.0558], ["N", 0.0, 0.5, 0.0696], ["N", 0.1667, 0.8333, 0.0696], ["N", 0.0, 0.0, 0.0696], ["N", 0.1667, 0.3333, 0.0696], ["N", 0.3333, 0.6667, 0.0696], ["N", 0.3333, 0.1667, 0.0696], ["N", 0.5, 0.5, 0.0696], ["N", 0.6667, 0.8333, 0.0696], ["N", 0.5, 0.0, 0.0696], ["N", 0.6667, 0.3333, 0.0696], ["N", 0.8333, 0.6667, 0.0696], ["N", 0.8333, 0.1667, 0.0696], ["Ga", 0.0, 0.5, 0.1116], ["Ga", 0.1667, 0.8333, 0.1116], ["Ga", 0.0, 0.0, 0.1116], ["Ga", 0.1667, 0.3333, 0.1116], ["Ga", 0.3333, 0.6667, 0.1116], ["Ga", 0.3333, 0.1667, 0.1116], ["Ga", 0.5, 0.5, 0.1116], ["Ga", 0.6667, 0.8333, 0.1116], ["Ga", 0.5, 0.0, 0.1116], ["Ga", 0.6667, 0.3333, 0.1116], ["Ga", 0.8333, 0.6667, 0.1116], ["Ga", 0.8333, 0.1667, 0.1116], ["N", 0.1667, 0.6667, 0.1254], ["N", 0.3333, 1.0, 0.1254], ["N", 0.1667, 0.1667, 0.1254], ["N", 0.3333, 0.5, 0.1254], ["N", 0.5, 0.8333, 0.1254], ["N", 0.5, 0.3333, 0.1254], ["N", 0.6667, 0.6667, 0.1254], ["N", 0.8333, 1.0, 0.1254], ["N", 0.6667, 0.1667, 0.1254], ["N", 0.8333, 0.5, 0.1254], ["N", 0.0, 0.8333, 0.1254], ["N", 1.0, 0.3333, 0.1254], ["Ga", 0.1667, 0.6667, 0.1674], ["Ga", 0.3333, 1.0, 0.1674], ["Ga", 0.1667, 0.1667, 0.1674], ["Ga", 0.3333, 0.5, 0.1674], ["Ga", 0.5, 0.8333, 0.1674], ["Ga", 0.5, 0.3333, 0.1674], ["Ga", 0.6667, 0.6667, 0.1674], ["Ga", 0.8333, 1.0, 0.1674], ["Ga", 0.6667, 0.1667, 0.1674], ["Ga", 0.8333, 0.5, 0.1674], ["Ga", 0.0, 0.8333, 0.1674], ["Ga", 1.0, 0.3333, 0.1674], ["N", 0.0, 0.5, 0.1812], ["N", 0.1667, 0.8333, 0.1812], ["N", 0.0, 0.0, 0.1812], ["N", 0.1667, 0.3333, 0.1812], ["N", 0.3333, 0.6667, 0.1812], ["N", 0.3333, 0.1667, 0.1812], ["N", 0.5, 0.5, 0.1812], ["N", 0.6667, 0.8333, 0.1812], ["N", 0.5, 0.0, 0.1812], ["N", 0.6667, 0.3333, 0.1812], ["N", 0.8333, 0.6667, 0.1812], ["N", 0.8333, 0.1667, 0.1812], ["Ga", 0.0, 0.5, 0.2232], ["Ga", 0.1667, 0.8333, 0.2232], ["Ga", 0.0, 0.0, 0.2232], ["Ga", 0.1667, 0.3333, 0.2232], ["Ga", 0.3333, 0.6667, 0.2232], ["Ga", 0.3333, 0.1667, 0.2232], ["Ga", 0.5, 0.5, 0.2232], ["Ga", 0.6667, 0.8333, 0.2232], ["Ga", 0.5, 0.0, 0.2232], ["Ga", 0.6667, 0.3333, 0.2232], ["Ga", 0.8333, 0.6667, 0.2232], ["Ga", 0.8333, 0.1667, 0.2232], ["N", 0.1667, 0.6667, 0.237], ["N", 0.3333, 1.0, 0.237], ["N", 0.1667, 0.1667, 0.237], ["N", 0.3333, 0.5, 0.237], ["N", 0.5, 0.8333, 0.237], ["N", 0.5, 0.3333, 0.237], ["N", 0.6667, 0.6667, 0.237], ["N", 0.8333, 1.0, 0.237], ["N", 0.6667, 0.1667, 0.237], ["N", 0.8333, 0.5, 0.237], ["N", 0.0, 0.8333, 0.237], ["N", 1.0, 0.3333, 0.237], ["H", 0.3333, 1.0, 0.2589], ["H", 0.1667, 0.1667, 0.2589], ["H", 0.3333, 0.5, 0.2589], ["H", 0.5, 0.8333, 0.2589], ["H", 0.6667, 0.6667, 0.2589], ["H", 0.6667, 0.1667, 0.2589], ["H", 0.8333, 0.5, 0.2589], ["H", 0.0, 0.8333, 0.2589], ["H", 1.0, 0.3333, 0.2589], ["N", 0.1432, 0.6393, 0.7956], ["Zr", 0.3753, 0.023, 0.9283], ["Zr", 0.6268, 0.6946, 0.6785], ["O", 0.6085, 0.9858, 0.8092], ["Ga", 0.2578, 0.0436, 0.8264], ["O", 0.7908, 0.7525, 0.9087], ["O", 0.0058, 0.8168, 0.7968], ["O", 0.8493, 0.8084, 0.6956], ["O", 0.5971, 0.112, 0.6828], ["O", 0.8221, 0.6632, 0.6444], ["O", 0.7939, 0.4151, 0.9106], ["O", 0.7709, 0.7857, 0.8069], ["O", 0.4544, 0.4785, 0.9596], ["Ga", 0.5009, 0.4661, 0.8439], ["Ga", 0.4311, 0.7885, 0.8876], ["Zr", 0.0858, 0.2618, 0.7796], ["Ga", 0.9903, 0.1518, 0.6584], ["O", 0.2836, 0.4078, 0.7913], ["Zr", 0.3077, 0.4851, 0.9368], ["Zr", 0.2264, 0.0951, 0.7237], ["N", 0.0799, 0.3835, 0.7443], ["Zr", 0.9986, 0.1796, 0.9301], ["O", 0.4428, 0.6201, 0.9029], ["O", 0.6615, 0.8303, 0.9598], ["O", 0.3104, 0.062, 0.7634], ["O", 0.6237, 0.8787, 0.6947], ["O", 0.4754, 0.4922, 0.7501], ["Ga", 0.7931, 0.0339, 0.8829], ["O", 0.3279, 0.8281, 0.6932], ["O", 0.6597, 0.5454, 0.6959], ["Ga", 0.6514, 0.345, 0.8199], ["Ga", 0.8064, 0.8194, 0.9459], ["Ga", 0.3392, 0.3247, 0.6574], ["O", 0.3576, 0.1727, 0.6426], ["O", 0.3067, 0.6557, 0.6407], ["O", 0.7382, 0.2541, 0.8481], ["O", 0.1479, 0.3218, 0.9611], ["O", 0.1735, 0.4916, 0.6923], ["O", 0.487, 0.9708, 0.6398], ["Ga", 0.9971, 0.5034, 0.8181], ["Zr", 0.7952, 0.165, 0.8167], ["Ga", 0.7511, 0.2325, 0.6615], ["N", 0.839, 0.1834, 0.9067], ["O", 0.2343, 0.8761, 0.9611], ["O", 0.9847, 0.6698, 0.6904], ["Zr", 0.4524, 0.8245, 0.7235], ["Zr", 0.6319, 0.8178, 0.8294], ["Ga", 0.9371, 0.7322, 0.7262], ["O", 0.4429, 0.1764, 0.8134], ["O", 0.3164, 0.3047, 0.6959], ["O", 0.3235, 0.41, 0.8521], ["O", 0.0051, 0.1772, 0.6966], ["O", 0.1643, 0.2934, 0.642], ["N", 0.6201, 0.8721, 0.8758], ["O", 0.5831, 0.0458, 0.7417], ["O", 0.3192, 0.6884, 0.8561], ["Zr", 0.3809, 0.2822, 0.7819], ["Zr", 0.4968, 0.0511, 0.7828], ["O", 0.2961, 0.6358, 0.9612], ["O", 0.1871, 0.5581, 0.91], ["Ga", 0.6306, 0.4692, 0.7355], ["O", 0.6988, 0.349, 0.6429], ["O", 0.6841, 0.2352, 0.7923], ["O", 0.1007, 0.9493, 0.8524], ["O", 0.9069, 0.0804, 0.7895], ["Zr", 0.7188, 0.2203, 0.9367], ["O", 0.9492, 0.0193, 0.8989], ["Ga", 0.1327, 0.5629, 0.7585], ["Zr", 0.2955, 0.4453, 0.7208], ["Zr", 0.9741, 0.9741, 0.8157], ["Ga", 0.3091, 0.7286, 0.8174], ["O", 0.4034, 0.1146, 0.707], ["O", 0.6459, 0.8118, 0.6413], ["O", 0.2099, 0.0362, 0.9131], ["N", 0.8122, 0.1229, 0.6434], ["O", 0.0005, 0.5393, 0.6422], ["O", 0.8554, 0.1883, 0.9619], ["Zr", 0.3623, 0.0136, 0.6686], ["Zr", 0.1717, 0.6427, 0.6676], ["O", 0.8197, 0.6704, 0.9617], ["Zr", 0.9911, 0.8437, 0.6654], ["O", 0.0116, 0.7182, 0.9155], ["O", 0.5542, 0.1679, 0.9061], ["O", 0.7177, 0.3737, 0.962], ["O", 0.4864, 0.4942, 0.6448], ["Ga", 0.6341, 0.961, 0.6594], ["N", 0.3394, 0.8542, 0.909], ["O", 0.9865, 0.9953, 0.6408], ["O", 0.7115, 0.3767, 0.714], ["O", 0.0455, 0.4562, 0.8517], ["O", 0.0676, 0.676, 0.7434], ["O", 0.8434, 0.0274, 0.8427], ["O", 0.1765, 0.8391, 0.6443], ["O", 0.7889, 0.6261, 0.7528], ["Ga", 0.681, 0.309, 0.8808], ["O", 0.5523, 0.4446, 0.8057], ["O", 0.0699, 0.908, 0.7393], ["O", 0.5333, 0.0708, 0.9599], ["O", 0.9719, 0.3355, 0.8009], ["O", 0.8319, 0.5159, 0.813], ["O", 0.9694, 0.9925, 0.957], ["O", 0.3068, 0.9104, 0.8119], ["Ga", 0.8243, 0.6593, 0.7932], ["O", 0.6217, 0.6479, 0.8538], ["Zr", 0.1704, 0.8418, 0.7717], ["Ga", 0.4199, 0.5809, 0.7776], ["Ga", 0.5876, 0.1908, 0.7211], ["Zr", 0.039, 0.9, 0.8954], ["O", 0.8869, 0.3646, 0.6846], ["Ga", 0.6288, 0.7112, 0.8909], ["Zr", 0.173, 0.6969, 0.9342], ["O", 0.0033, 0.5549, 0.9608], ["O", 0.4543, 0.6287, 0.7018], ["O", 0.2233, 0.2474, 0.7475], ["O", 0.1674, 0.9929, 0.6847], ["O", 0.5944, 0.3753, 0.8571], ["O", 0.362, 0.858, 0.7599], ["Ga", 0.8552, 0.5523, 0.9389], ["Ga", 0.0021, 0.3346, 0.7076], ["N", 0.1703, 0.1291, 0.8043], ["Zr", 0.2056, 0.4722, 0.8721], ["Zr", 0.803, 0.4999, 0.6755], ["O", 0.1718, 0.3245, 0.9067], ["N", 0.4628, 0.7099, 0.8051], ["O", 0.3288, 0.6261, 0.7467], ["O", 0.5291, 0.289, 0.7531]]}, "structure_after_r2scan": {"lattice_angstrom": [[9.567, 5.524, 0.0], [-9.567, 5.524, 0.0], [0.0, 0.0, 46.54]], "sites_fractional": [["Ga", 0.9993, 0.5014, 0.6036], ["Ga", 0.1676, 0.828, 0.6037], ["Ga", 0.9986, 0.9966, 0.6008], ["Ga", 0.166, 0.329, 0.6026], ["Ga", 0.3319, 0.6629, 0.6024], ["Ga", 0.335, 0.1628, 0.6024], ["Ga", 0.4987, 0.4987, 0.6047], ["Ga", 0.6646, 0.8266, 0.6022], ["Ga", 0.497, 0.9917, 0.6006], ["Ga", 0.6677, 0.3324, 0.6029], ["Ga", 0.8295, 0.6602, 0.604], ["Ga", 0.828, 0.1571, 0.6027], ["N", 0.166, 0.6645, 0.5884], ["N", 0.3311, 0.9955, 0.5889], ["N", 0.1678, 0.1625, 0.5885], ["N", 0.332, 0.4953, 0.5893], ["N", 0.4994, 0.8269, 0.588], ["N", 0.5009, 0.3325, 0.5898], ["N", 0.665, 0.6608, 0.5895], ["N", 0.8308, 0.9938, 0.5881], ["N", 0.6643, 0.1637, 0.5892], ["N", 0.8321, 0.4979, 0.5889], ["N", 0.9989, 0.8276, 0.5902], ["N", 0.9972, 0.3298, 0.5906], ["Ga", 0.1666, 0.6666, 0.5471], ["Ga", 0.3325, 0.9993, 0.547], ["Ga", 0.1672, 0.1665, 0.5468], ["Ga", 0.3336, 0.4996, 0.5474], ["Ga", 0.4998, 0.832, 0.5466], ["Ga", 0.5005, 0.334, 0.5476], ["Ga", 0.6664, 0.6655, 0.5475], ["Ga", 0.8326, 0.9991, 0.5466], ["Ga", 0.6666, 0.1669, 0.5471], ["Ga", 0.8334, 0.5002, 0.5473], ["Ga", 0.9999, 0.8318, 0.5476], ["Ga", 0.9998, 0.3335, 0.5478], ["N", 0.0, 0.5, 0.5333], ["N", 0.1667, 0.8333, 0.5333], ["N", 0.0, 0.0, 0.5333], ["N", 0.1667, 0.3333, 0.5333], ["N", 0.3333, 0.6667, 0.5333], ["N", 0.3333, 0.1667, 0.5333], ["N", 0.5, 0.5, 0.5333], ["N", 0.6667, 0.8333, 0.5333], ["N", 0.5, 0.0, 0.5333], ["N", 0.6667, 0.3333, 0.5333], ["N", 0.8333, 0.6667, 0.5333], ["N", 0.8333, 0.1667, 0.5333], ["Ga", 0.0, 0.5, 0.4913], ["Ga", 0.1667, 0.8333, 0.4913], ["Ga", 0.0, 0.0, 0.4913], ["Ga", 0.1667, 0.3333, 0.4913], ["Ga", 0.3333, 0.6667, 0.4913], ["Ga", 0.3333, 0.1667, 0.4913], ["Ga", 0.5, 0.5, 0.4913], ["Ga", 0.6667, 0.8333, 0.4913], ["Ga", 0.5, 0.0, 0.4913], ["Ga", 0.6667, 0.3333, 0.4913], ["Ga", 0.8333, 0.6667, 0.4913], ["Ga", 0.8333, 0.1667, 0.4913], ["N", 0.1667, 0.6667, 0.4775], ["N", 0.3333, 1.0, 0.4775], ["N", 0.1667, 0.1667, 0.4775], ["N", 0.3333, 0.5, 0.4775], ["N", 0.5, 0.8333, 0.4775], ["N", 0.5, 0.3333, 0.4775], ["N", 0.6667, 0.6667, 0.4775], ["N", 0.8333, 1.0, 0.4775], ["N", 0.6667, 0.1667, 0.4775], ["N", 0.8333, 0.5, 0.4775], ["N", 0.0, 0.8333, 0.4775], ["N", 1.0, 0.3333, 0.4775], ["Ga", 0.1667, 0.6667, 0.4355], ["Ga", 0.3333, 1.0, 0.4355], ["Ga", 0.1667, 0.1667, 0.4355], ["Ga", 0.3333, 0.5, 0.4355], ["Ga", 0.5, 0.8333, 0.4355], ["Ga", 0.5, 0.3333, 0.4355], ["Ga", 0.6667, 0.6667, 0.4355], ["Ga", 0.8333, 1.0, 0.4355], ["Ga", 0.6667, 0.1667, 0.4355], ["Ga", 0.8333, 0.5, 0.4355], ["Ga", 0.0, 0.8333, 0.4355], ["Ga", 1.0, 0.3333, 0.4355], ["N", 0.0, 0.5, 0.4217], ["N", 0.1667, 0.8333, 0.4217], ["N", 0.0, 0.0, 0.4217], ["N", 0.1667, 0.3333, 0.4217], ["N", 0.3333, 0.6667, 0.4217], ["N", 0.3333, 0.1667, 0.4217], ["N", 0.5, 0.5, 0.4217], ["N", 0.6667, 0.8333, 0.4217], ["N", 0.5, 0.0, 0.4217], ["N", 0.6667, 0.3333, 0.4217], ["N", 0.8333, 0.6667, 0.4217], ["N", 0.8333, 0.1667, 0.4217], ["Ga", 0.0, 0.5, 0.3797], ["Ga", 0.1667, 0.8333, 0.3797], ["Ga", 0.0, 0.0, 0.3797], ["Ga", 0.1667, 0.3333, 0.3797], ["Ga", 0.3333, 0.6667, 0.3797], ["Ga", 0.3333, 0.1667, 0.3797], ["Ga", 0.5, 0.5, 0.3797], ["Ga", 0.6667, 0.8333, 0.3797], ["Ga", 0.5, 0.0, 0.3797], ["Ga", 0.6667, 0.3333, 0.3797], ["Ga", 0.8333, 0.6667, 0.3797], ["Ga", 0.8333, 0.1667, 0.3797], ["N", 0.1667, 0.6667, 0.3659], ["N", 0.3333, 1.0, 0.3659], ["N", 0.1667, 0.1667, 0.3659], ["N", 0.3333, 0.5, 0.3659], ["N", 0.5, 0.8333, 0.3659], ["N", 0.5, 0.3333, 0.3659], ["N", 0.6667, 0.6667, 0.3659], ["N", 0.8333, 1.0, 0.3659], ["N", 0.6667, 0.1667, 0.3659], ["N", 0.8333, 0.5, 0.3659], ["N", 0.0, 0.8333, 0.3659], ["N", 1.0, 0.3333, 0.3659], ["H", 0.3333, 1.0, 0.344], ["H", 0.1667, 0.1667, 0.344], ["H", 0.3333, 0.5, 0.344], ["H", 0.5, 0.8333, 0.344], ["H", 0.6667, 0.6667, 0.344], ["H", 0.6667, 0.1667, 0.344], ["H", 0.8333, 0.5, 0.344], ["H", 0.0, 0.8333, 0.344], ["H", 1.0, 0.3333, 0.344], ["Ga", 0.0009, 0.5083, 0.9996], ["Ga", 0.1742, 0.8408, 0.999], ["Ga", 0.996, 0.0, 0.9974], ["Ga", 0.1655, 0.3378, 0.0003], ["Ga", 0.3315, 0.6677, 0.0], ["Ga", 0.3355, 0.1722, 0.0071], ["Ga", 0.4987, 0.5037, 0.9978], ["Ga", 0.6644, 0.8362, 0.9987], ["Ga", 0.5068, 0.0107, 0.9984], ["Ga", 0.6749, 0.341, 0.0002], ["Ga", 0.8326, 0.6677, 0.0013], ["Ga", 0.839, 0.1722, 0.0012], ["N", 0.1684, 0.6732, 0.014], ["N", 0.3393, 0.007, 0.0143], ["N", 0.1641, 0.1666, 0.0129], ["N", 0.3334, 0.5019, 0.0142], ["N", 0.4985, 0.839, 0.0123], ["N", 0.5045, 0.3391, 0.0131], ["N", 0.6642, 0.6681, 0.0135], ["N", 0.8341, 0.002, 0.0138], ["N", 0.6715, 0.1726, 0.0142], ["N", 0.8364, 0.506, 0.0152], ["N", 0.0043, 0.8386, 0.0123], ["N", 0.0028, 0.3424, 0.0142], ["Ga", 0.1666, 0.667, 0.0555], ["Ga", 0.3343, 0.9989, 0.0563], ["Ga", 0.1638, 0.1661, 0.056], ["Ga", 0.3337, 0.5006, 0.0555], ["Ga", 0.5, 0.8341, 0.0548], ["Ga", 0.503, 0.3366, 0.056], ["Ga", 0.6658, 0.6669, 0.0552], ["Ga", 0.8331, 0.9997, 0.0553], ["Ga", 0.6673, 0.1672, 0.0556], ["Ga", 0.8345, 0.501, 0.0562], ["Ga", 0.0009, 0.8343, 0.0549], ["Ga", 0.0002, 0.3352, 0.0557], ["N", 0.0, 0.5, 0.0696], ["N", 0.1667, 0.8333, 0.0696], ["N", 0.0, 0.0, 0.0696], ["N", 0.1667, 0.3333, 0.0696], ["N", 0.3333, 0.6667, 0.0696], ["N", 0.3333, 0.1667, 0.0696], ["N", 0.5, 0.5, 0.0696], ["N", 0.6667, 0.8333, 0.0696], ["N", 0.5, 0.0, 0.0696], ["N", 0.6667, 0.3333, 0.0696], ["N", 0.8333, 0.6667, 0.0696], ["N", 0.8333, 0.1667, 0.0696], ["Ga", 0.0, 0.5, 0.1116], ["Ga", 0.1667, 0.8333, 0.1116], ["Ga", 0.0, 0.0, 0.1116], ["Ga", 0.1667, 0.3333, 0.1116], ["Ga", 0.3333, 0.6667, 0.1116], ["Ga", 0.3333, 0.1667, 0.1116], ["Ga", 0.5, 0.5, 0.1116], ["Ga", 0.6667, 0.8333, 0.1116], ["Ga", 0.5, 0.0, 0.1116], ["Ga", 0.6667, 0.3333, 0.1116], ["Ga", 0.8333, 0.6667, 0.1116], ["Ga", 0.8333, 0.1667, 0.1116], ["N", 0.1667, 0.6667, 0.1254], ["N", 0.3333, 1.0, 0.1254], ["N", 0.1667, 0.1667, 0.1254], ["N", 0.3333, 0.5, 0.1254], ["N", 0.5, 0.8333, 0.1254], ["N", 0.5, 0.3333, 0.1254], ["N", 0.6667, 0.6667, 0.1254], ["N", 0.8333, 1.0, 0.1254], ["N", 0.6667, 0.1667, 0.1254], ["N", 0.8333, 0.5, 0.1254], ["N", 0.0, 0.8333, 0.1254], ["N", 1.0, 0.3333, 0.1254], ["Ga", 0.1667, 0.6667, 0.1674], ["Ga", 0.3333, 1.0, 0.1674], ["Ga", 0.1667, 0.1667, 0.1674], ["Ga", 0.3333, 0.5, 0.1674], ["Ga", 0.5, 0.8333, 0.1674], ["Ga", 0.5, 0.3333, 0.1674], ["Ga", 0.6667, 0.6667, 0.1674], ["Ga", 0.8333, 1.0, 0.1674], ["Ga", 0.6667, 0.1667, 0.1674], ["Ga", 0.8333, 0.5, 0.1674], ["Ga", 0.0, 0.8333, 0.1674], ["Ga", 1.0, 0.3333, 0.1674], ["N", 0.0, 0.5, 0.1812], ["N", 0.1667, 0.8333, 0.1812], ["N", 0.0, 0.0, 0.1812], ["N", 0.1667, 0.3333, 0.1812], ["N", 0.3333, 0.6667, 0.1812], ["N", 0.3333, 0.1667, 0.1812], ["N", 0.5, 0.5, 0.1812], ["N", 0.6667, 0.8333, 0.1812], ["N", 0.5, 0.0, 0.1812], ["N", 0.6667, 0.3333, 0.1812], ["N", 0.8333, 0.6667, 0.1812], ["N", 0.8333, 0.1667, 0.1812], ["Ga", 0.0, 0.5, 0.2232], ["Ga", 0.1667, 0.8333, 0.2232], ["Ga", 0.0, 0.0, 0.2232], ["Ga", 0.1667, 0.3333, 0.2232], ["Ga", 0.3333, 0.6667, 0.2232], ["Ga", 0.3333, 0.1667, 0.2232], ["Ga", 0.5, 0.5, 0.2232], ["Ga", 0.6667, 0.8333, 0.2232], ["Ga", 0.5, 0.0, 0.2232], ["Ga", 0.6667, 0.3333, 0.2232], ["Ga", 0.8333, 0.6667, 0.2232], ["Ga", 0.8333, 0.1667, 0.2232], ["N", 0.1667, 0.6667, 0.237], ["N", 0.3333, 1.0, 0.237], ["N", 0.1667, 0.1667, 0.237], ["N", 0.3333, 0.5, 0.237], ["N", 0.5, 0.8333, 0.237], ["N", 0.5, 0.3333, 0.237], ["N", 0.6667, 0.6667, 0.237], ["N", 0.8333, 1.0, 0.237], ["N", 0.6667, 0.1667, 0.237], ["N", 0.8333, 0.5, 0.237], ["N", 0.0, 0.8333, 0.237], ["N", 1.0, 0.3333, 0.237], ["H", 0.3333, 1.0, 0.2589], ["H", 0.1667, 0.1667, 0.2589], ["H", 0.3333, 0.5, 0.2589], ["H", 0.5, 0.8333, 0.2589], ["H", 0.6667, 0.6667, 0.2589], ["H", 0.6667, 0.1667, 0.2589], ["H", 0.8333, 0.5, 0.2589], ["H", 0.0, 0.8333, 0.2589], ["H", 1.0, 0.3333, 0.2589], ["N", 0.1408, 0.6299, 0.796], ["Zr", 0.3756, 0.0188, 0.9283], ["Zr", 0.6281, 0.6967, 0.6792], ["O", 0.6074, 0.9756, 0.8088], ["Ga", 0.2564, 0.0348, 0.8265], ["O", 0.7909, 0.7494, 0.9087], ["O", 0.0042, 0.8062, 0.7971], ["O", 0.848, 0.8072, 0.6956], ["O", 0.5977, 0.11, 0.6824], ["O", 0.8224, 0.6628, 0.6444], ["O", 0.7928, 0.4094, 0.9105], ["O", 0.7692, 0.7767, 0.8072], ["O", 0.4538, 0.4741, 0.9599], ["Ga", 0.4999, 0.457, 0.8444], ["Ga", 0.4301, 0.7821, 0.8878], ["Zr", 0.0839, 0.2513, 0.7794], ["Ga", 0.9902, 0.1507, 0.6581], ["O", 0.281, 0.3976, 0.7915], ["Zr", 0.3069, 0.4807, 0.937], ["Zr", 0.2255, 0.0861, 0.7245], ["N", 0.0822, 0.3762, 0.7441], ["Zr", 0.9981, 0.1751, 0.9301], ["O", 0.4423, 0.6154, 0.9034], ["O", 0.6623, 0.8287, 0.9598], ["O", 0.3094, 0.0529, 0.7634], ["O", 0.6236, 0.8782, 0.695], ["O", 0.4733, 0.4851, 0.7504], ["Ga", 0.7937, 0.0279, 0.8827], ["O", 0.326, 0.8231, 0.6931], ["O", 0.6585, 0.5445, 0.6961], ["Ga", 0.6493, 0.3348, 0.8198], ["Ga", 0.8065, 0.816, 0.9458], ["Ga", 0.3394, 0.3221, 0.6576], ["O", 0.3561, 0.1689, 0.6427], ["O", 0.3069, 0.6528, 0.6409], ["O", 0.7375, 0.2433, 0.8479], ["O", 0.1479, 0.3175, 0.9613], ["O", 0.175, 0.4906, 0.6926], ["O", 0.4852, 0.9669, 0.6398], ["Ga", 0.9941, 0.4924, 0.818], ["Zr", 0.7934, 0.1549, 0.8163], ["Ga", 0.7536, 0.2336, 0.662], ["N", 0.837, 0.1765, 0.9068], ["O", 0.2326, 0.8715, 0.9611], ["O", 0.9811, 0.6664, 0.6906], ["Zr", 0.4493, 0.8166, 0.7237], ["Zr", 0.6291, 0.8076, 0.8297], ["Ga", 0.9372, 0.7234, 0.727], ["O", 0.4413, 0.1667, 0.8134], ["O", 0.3187, 0.3024, 0.6959], ["O", 0.3236, 0.4058, 0.8526], ["O", 0.004, 0.1748, 0.6962], ["O", 0.1646, 0.2925, 0.642], ["N", 0.6188, 0.8655, 0.8757], ["O", 0.5786, 0.0386, 0.7416], ["O", 0.3131, 0.6815, 0.8569], ["Zr", 0.3786, 0.2734, 0.7822], ["Zr", 0.4944, 0.0409, 0.7829], ["O", 0.2951, 0.6318, 0.9614], ["O", 0.1853, 0.5523, 0.9104], ["Ga", 0.627, 0.4629, 0.7356], ["O", 0.6987, 0.3476, 0.643], ["O", 0.6813, 0.2253, 0.7919], ["O", 0.1004, 0.9419, 0.8525], ["O", 0.9069, 0.0698, 0.7893], ["Zr", 0.7185, 0.2159, 0.9368], ["O", 0.9509, 0.0152, 0.8989], ["Ga", 0.1316, 0.5535, 0.759], ["Zr", 0.2962, 0.4398, 0.7211], ["Zr", 0.9727, 0.9648, 0.8158], ["Ga", 0.3054, 0.719, 0.8181], ["O", 0.4022, 0.1079, 0.707], ["O", 0.6467, 0.8127, 0.6418], ["O", 0.2088, 0.0311, 0.9138], ["N", 0.8128, 0.1233, 0.6435], ["O", 0.0011, 0.5369, 0.6421], ["O", 0.8559, 0.1875, 0.9621], ["Zr", 0.3617, 0.0098, 0.6688], ["Zr", 0.1713, 0.639, 0.6678], ["O", 0.8207, 0.6676, 0.9617], ["Zr", 0.9901, 0.8428, 0.666], ["O", 0.0106, 0.7125, 0.9159], ["O", 0.5542, 0.1613, 0.906], ["O", 0.7165, 0.3705, 0.9619], ["O", 0.4853, 0.4913, 0.6447], ["Ga", 0.634, 0.962, 0.66], ["N", 0.3399, 0.8492, 0.9096], ["O", 0.9872, 0.994, 0.6409], ["O", 0.7063, 0.3713, 0.7133], ["O", 0.042, 0.4449, 0.8517], ["O", 0.0664, 0.6665, 0.7436], ["O", 0.8437, 0.0207, 0.8426], ["O", 0.1749, 0.836, 0.6444], ["O", 0.7873, 0.6181, 0.753], ["Ga", 0.6825, 0.3007, 0.8805], ["O", 0.5491, 0.4351, 0.8059], ["O", 0.0684, 0.899, 0.7399], ["O", 0.5324, 0.0683, 0.9602], ["O", 0.9696, 0.3254, 0.8004], ["O", 0.8291, 0.5057, 0.813], ["O", 0.9687, 0.9893, 0.9572], ["O", 0.3057, 0.9015, 0.812], ["Ga", 0.8222, 0.6499, 0.7935], ["O", 0.6209, 0.639, 0.8541], ["Zr", 0.1688, 0.8318, 0.7721], ["Ga", 0.4173, 0.5723, 0.7784], ["Ga", 0.5851, 0.1855, 0.7215], ["Zr", 0.0401, 0.895, 0.8954], ["O", 0.8882, 0.3661, 0.685], ["Ga", 0.6276, 0.7051, 0.891], ["Zr", 0.1717, 0.6915, 0.9344], ["O", 0.0017, 0.5501, 0.9609], ["O", 0.456, 0.6282, 0.7028], ["O", 0.2221, 0.2391, 0.7474], ["O", 0.1662, 0.9881, 0.6852], ["O", 0.5935, 0.3654, 0.857], ["O", 0.3597, 0.8482, 0.7601], ["Ga", 0.8532, 0.5467, 0.9388], ["Ga", 0.0036, 0.3331, 0.7076], ["N", 0.1695, 0.1199, 0.8042], ["Zr", 0.2032, 0.4654, 0.8724], ["Zr", 0.7998, 0.4977, 0.6757], ["O", 0.1722, 0.3202, 0.907], ["N", 0.4585, 0.6989, 0.8062], ["O", 0.3275, 0.6185, 0.7474], ["O", 0.526, 0.2819, 0.7529]]}, "definitions": "The barrier for holes is the channel's valence edge less the insulator's, and that for electrons is the insulator's conduction edge less the channel's. By our own rule, the glass's valence edge passes over one filled level for every 20 anions, which in oxides usually puts it 0.2 to 0.7 eV under the highest, and with nitrogen can put it further. Its conduction edge passes over up to as many empty levels that are spread over fewer than ten atoms.", "run_times": ["r²SCAN and HSE06 on the channel's crystal (4 atoms): 11 s on 16 vCPUs (Intel Xeon).", "melt, quench and vibrations of the glass with PET-MAD, 6 runs (112 atoms): 2,279 to 2,436 s each on 4 vCPUs (AMD EPYC).", "r²SCAN relaxation of the glass in the DFT code, 6 runs (112 atoms): 218 to 1,374 s each on 16 vCPUs (AMD EPYC, Intel Xeon).", "levels of the glass in the DFT code, once with HSE06 and twice with dielectric-dependent PBE0, 6 runs (112 atoms): 276 to 1,089 s each on 16 vCPUs (AMD EPYC, Intel Xeon).", "melt and quench of the insulator on the channel with PET-MAD, 10 runs (294 atoms): 595 to 1,706 s each on 16 vCPUs (AMD EPYC, Intel Xeon).", "r²SCAN relaxation of the stack in the DFT code, 10 runs (384 atoms): 383 to 721 s each on 16 vCPUs (AMD EPYC, Intel Xeon)."]}